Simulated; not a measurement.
{"formula": "C12H36Cl2MoP4", "space_group": "I-42m", "property": "effective masses", "method": {"name": "r²SCAN+rVV10 without spin–orbit coupling or phonons, as the bare bands' conductivity masses, averaged over each edge's carriers at 300 K", "program": "The DFT code and BoltzTraP2 26.3.1"}, "notes": ["A carrier's mass is the harmonic mean over directions.", "The distance to the next band is the least at one k-point, among the states within 0.1 eV of the edge.", "A density-of-states mass is that of one band with both spins which would hold as many carriers.", "The moments are held in their order, which a real crystal may have lost at 300 K. Another order, even of nearly the same energy, can halve or double a heavy mass.", "Values are capped at 50 mₑ. A heavier mass is only rough, and the interpolation's noise can make it far too light.", "Coordinates of k are in the reciprocal axes of the conventional cell.", "The remaining notes are on the crystal's structure and ground state.", "Without a U, the gap in r²SCAN+rVV10 of a compound with moments on an open d shell can be several times too narrow.", "r²SCAN+rVV10 can choose the wrong magnetic order, or give one to a crystal that really has none."], "caution": "Some of these results are doubtful; see the notes after them.", "values": {"electron_mass_mₑ": 6.8, "electron_masses_by_direction_mₑ": {"in the ab plane": 7.7, "along c": 5.5}, "electron_density_of_states_mass_mₑ": 4.5, "effective_density_of_conduction_states_at_300_K_per_cm3": 2.4e+20, "conduction_bottom_at": "zone-boundary point k = (0.5, 0.5, 0)", "distance_to_the_next_conduction_band_of_its_spin_eV": 0.0, "distance_to_the_conduction_bottom_of_the_other_spin_eV": 1.14, "hole_mass_mₑ": 47, "hole_masses_by_direction_mₑ": {"in the ab plane": "over 50", "along c": 36}, "hole_density_of_states_mass_mₑ": 7.8, "effective_density_of_valence_states_at_300_K_per_cm3": 5.5e+20, "valence_top_at": "Γ", "distance_to_the_next_valence_band_of_its_spin_eV": 1.9, "distance_to_the_valence_top_of_the_other_spin_eV": 0.18}, "structure": {"cell": {"a": 9.385, "c": 11.92}, "sites": [["Mo", "2a", 0, 0, 0], ["C", "8i", 0.2283, 0.2283, 0.4163], ["C", "16j", 0.1293, 0.3378, 0.1197], ["P", "8i", 0.1846, 0.1846, 0.0348], ["H", "8i", 0.1496, 0.1496, 0.4437], ["H", "16j", 0.056, 0.4047, 0.0725], ["H", "16j", 0.0738, 0.2981, 0.1938], ["H", "16j", 0.0988, 0.2786, 0.6454], ["H", "16j", 0.1758, 0.3083, 0.3646], ["Cl", "4e", 0, 0, 0.2081]], "relaxed_in": "r²SCAN+rVV10", "starting_structure": "a calculated one from the Materials Project"}, "ground_state": {"method": "r²SCAN+rVV10", "program": "dft", "energy_above_hull_meV_per_atom": 42, "magnetic_order": "ferromagnetic", "kind_of_order_is_decided_in_this_method": false}, "notes_on_the_results": {"notes": ["Holes, whose edge lies at Γ: 56 mₑ in the ab plane and 35.9 along c, with a harmonic mean of 47.1. Their density-of-states mass, that of one band with both spins which would hold as many carriers as all their valleys do, is 7.79 mₑ. At the edge's own wavevector, the next band of its spin lies 2.16 eV lower. Among the states within 0.1 eV of the edge, that vertical distance falls to about 1.90 eV. The other spin's edge lies about 0.18 eV lower.", "The remaining notes are on the crystal's structure and ground state.", "The magnetic order is undecided, since the lowest states are too close to rank with confidence. The spins lie 8.9 Å or more apart and hardly couple, so they would be paramagnetic at all but the lowest temperatures.", "The gap depends on the order: in r²SCAN+rVV10 and on the same k-points, another state, with opposed spins and no net moment, has a gap that is 0.08 eV wider."], "on_the_method": {"known_error": "We have no test on magnets or on crystals of molecules or on bands as narrow as its electrons' and holes', whose masses depend strongly on the functional, and whose real carriers often hop as small polarons."}}, "run_times": {"this_property": ["r²SCAN+rVV10 single point with band energies, 5 runs (55 atoms, 72 k-points, spin-polarised): from 25 s (bands at 7 k-points) to 3.9 min (bands at 320 k-points) on 16 vCPUs (AMD EPYC), summing to 10 min.", "BoltzTraP2, band interpolation and Boltzmann transport (55 atoms, 5 bands, 93 irreducible k-points): 3 s on 4 vCPUs (AMD EPYC).", "Together these used 2.7 vCPU-hours."]}}